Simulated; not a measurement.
{"formula": "WMo2", "space_group": "Fmmm", "property": "Bader charges", "method": {"name": "r²SCAN, with Bader's analysis of the density", "program": "our DFT code", "known_error": "In our tests on over 100 crystals, our DFT code's and VASP's mean charges of an element differed by 0.01 e in the median, and by about 0.3 e at most, in perchlorates, where our DFT code's match a calculation with all the electrons."}, "notes": ["A Bader charge is not an oxidation state: in a salt it's usually smaller, and in an alloy it also counts how the atoms share the space.", "Our own script averages the atoms' charges, and gives any maximum of the density on a bond between two like atoms of a non-metal or metalloid to those atoms.", "Electrons between the atoms, as in an electride, count as an atom's unless the density has a maximum there.", "The values leave out spin–orbit coupling."], "structure": {"cell": {"a": 3.157, "b": 4.467, "c": 13.391}, "sites": [["W", "4a", 0, 0, 0], ["Mo", "8i", 0, 0, 0.3332]], "relaxed_in": "r²SCAN", "starting_structure": "a calculated one, made by putting other elements into a structure from the Materials Project or the Crystallography Open Database and relaxing it with the learned potential PET-OMat"}, "values": {"mean_charges_e": {"W": -0.11, "Mo": 0.05}, "mean_basin_volumes_Å3": {"W": 16.4, "Mo": 15.4}}, "ground_state": {"method": "r²SCAN", "program": "our DFT code", "energy_above_hull_meV_per_atom": 6, "magnetic_order": "none"}, "run_times": {"this_property": ["Our DFT code, r²SCAN single point with Bader charges (3 atoms, 4,608 k-points): 20 s on 4 vCPUs (AMD EPYC)."]}}